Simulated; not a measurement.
{"formula": "MoCo2Ru", "space_group": "P4/mmm", "property": "Bader charges", "method": {"name": "r²SCAN, with Bader's analysis of the density", "program": "our DFT code", "known_error": "In our tests on over 100 crystals, our DFT code's and VASP's mean charges of an element differed by 0.01 e in the median, and by about 0.3 e at most, in perchlorates, where our DFT code's match a calculation with all the electrons."}, "notes": ["A Bader charge is not an oxidation state: in a salt it's usually smaller, and in an alloy it also counts how the atoms share the space.", "Our own script averages the atoms' charges, and gives any maximum of the density on a bond between two like atoms of a non-metal or metalloid to those atoms.", "Electrons between the atoms, as in an electride, count as an atom's unless the density has a maximum there.", "The remaining notes are on the crystal's structure and ground state.", "r²SCAN puts the magnetic metals Cr, Fe and Co too low in energy beside many of their compounds, so one that has been made can seem unstable, most of all where that element is among its competing phases.", "r²SCAN can give a metal moments that are too large, or that the real one lacks, and can choose the wrong order."], "structure": {"cell": {"a": 3.691, "c": 3.674}, "sites": [["Mo", "1a", 0, 0, 0], ["Co", "2e", 0, 0.5, 0.5], ["Ru", "1c", 0.5, 0.5, 0]], "relaxed_in": "r²SCAN", "starting_structure": "a calculated one from the Alexandria database"}, "values": {"mean_charges_e": {"Mo": 0.72, "Co": -0.12, "Ru": -0.48}, "mean_basin_volumes_Å3": {"Mo": 12.9, "Co": 11.1, "Ru": 14.9}}, "ground_state": {"method": "r²SCAN", "program": "our DFT code", "energy_above_hull_meV_per_atom": 136, "magnetic_order": "antiferromagnetic"}, "run_times": {"this_property": ["Our DFT code, r²SCAN single point with Bader charges (4 atoms, 4,056 k-points, spin-polarised): 44 s on 16 vCPUs (Intel Xeon)."]}}